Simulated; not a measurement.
{"formula": "LaMg2Ni", "space_group": "Cmcm", "property": "Bader charges", "method": {"name": "r²SCAN, with Bader's analysis of an all-electron density by linearised augmented plane waves (LAPW), on the structure that was relaxed by PAW", "program": "The DFT code, after a first analysis in the DFT code", "known_error": "LAPW is used since a first analysis by PAW showed a very flat density between the atoms. There a small change of the density can create, remove or multiply the electrons outside the atoms, and the DFT code warns that even a small error or strain can change an atom's charge by over 1 e. We give no figure for LAPW's own error, and these values are for one functional, one volume and one k-mesh, and for its default basis. A larger basis can still change or remove a faint maximum."}, "notes": ["A Bader charge is not an oxidation state: in a salt it's usually smaller, and in an alloy it also counts how the atoms share the space.", "Our own script averages the atoms' charges, and gives any maximum of the density on a bond between two like atoms of a non-metal or metalloid to those atoms.", "Electrons between the atoms, as in an electride, count as an atom's unless the density has a maximum there."], "structure": {"cell": {"a": 4.306, "b": 10.081, "c": 8.225}, "sites": [["La", "4c", 0, 0.0549, 0.25], ["Mg", "8f", 0, 0.3424, 0.0547], ["Ni", "4c", 0, 0.7816, 0.25]], "relaxed_in": "r²SCAN", "starting_structure": "a measured one from the Crystallography Open Database"}, "values": {"mean_charges_e": {"La": 1.02, "Mg": 0.94, "Ni": -2.9}, "mean_basin_volumes_Å3": {"La": 27.0, "Mg": 12.5, "Ni": 37.3}}, "ground_state": {"method": "r²SCAN", "program": "dft", "energy_above_hull_meV_per_atom": 0, "magnetic_order": "none"}, "notes_on_the_results": {"notes": ["LAPW finds no maxima of the density that belong to no atom, but a small change of the density could create some.", "A run by PAW on the same build, with a cutoff of 700 eV, has no electrons outside the atoms, and the same charges within 0.01 e."]}, "run_times": {"this_property": ["r²SCAN single point with Bader charges (8 atoms, 540 k-points): 54 s on 4 vCPUs (AMD EPYC).", "r²SCAN all-electron LAPW single point with Bader charges (8 atoms, 540 k-points): 2.6 min on 4 vCPUs (Intel Xeon).", "r²SCAN single point with Bader charges (8 atoms, 540 k-points, 700 eV cutoff): 39 s on 4 vCPUs (Intel Xeon).", "Together these used 17 vCPU-minutes."]}}